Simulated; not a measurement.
{"formula": "ScBi", "space_group": "Fm-3m", "property": "Seebeck coefficient against doping and temperature", "of": {"carriers": "electrons"}, "method": {"name": "Boltzmann equation at a constant relaxation time, on r²SCAN's bands with spin–orbit coupling and without rVV10", "program": "The DFT code and BoltzTraP2 26.3.1", "known_error": "In our tests on six undoped semimetals at 300 K, it had the wrong sign in four, and missed the measured coefficients by 9 to 177 μV/K. In later tests with the DFT code on ScAs and WSi₂, whose bands overlap by over 1 eV, it had the right signs, and missed their small coefficients by up to 7 μV/K. Our only test on a doped crystal whose bands overlap by over 0.1 eV in r²SCAN was Cu₃SbSe₄, which is really a semiconductor, and there it missed measured coefficients by up to 340 μV/K."}, "notes": ["Each mass is that of one parabolic band with as many electrons and the same conductivity or Seebeck coefficient. Those are of the electrons alone, and count the undoped crystal's own among them.", "While one sign of carrier conducts, the coefficient depends on how the relaxation time changes with energy, and not on its length. The second set of values has scattering in proportion to the density of states, which in doped crystals missed measurements by more, nearly always falling short, and sometimes had the wrong sign. Among undoped semimetals it had the measured sign in CoSi, NbP, NbAs, TaAs and ScAs, but on r²SCAN's bands not in Fe₂VAl.", "Doping only moves the Fermi level in the static crystal's bands, which is crude at 10²¹ per cm³. Phonon drag and polarons are left out, and whether the crystal can be so doped or so heated isn't calculated.", "The remaining notes are on the crystal's structure and ground state.", "A real form can lie above another if it is made at high pressure or temperature. DFT can also misrank two forms, as r²SCAN puts rutile above anatase, and hcp Co above bcc."], "caution": "Some of these results are doubtful; see the notes after them.", "values": {"net_doping_per_cm3": [1e+18, 1e+19, 1e+20, 1e+21], "seebeck_coefficient_microvolt_per_K": {"300 K": [-6, -6, -6, -7], "600 K": [-11, -11, -11, -14], "900 K": [-16, -16, -16, -20]}, "seebeck_coefficient_with_scattering_by_density_of_states_microvolt_per_K": {"300 K": [3, 3, 3, 4], "600 K": [6, 6, 6, 7], "900 K": [9, 9, 9, 11]}, "conductivity_over_relaxation_time_1e18_per_ohm_m_s": {"300 K": [140, 140, 140, 160], "600 K": [140, 140, 140, 160], "900 K": [140, 140, 140, 160]}, "undoped_seebeck_coefficient_microvolt_per_K": {"300 K": -6, "600 K": -11, "900 K": -16}, "undoped_seebeck_coefficient_with_scattering_by_density_of_states_microvolt_per_K": {"300 K": 3, "600 K": 6, "900 K": 9}, "undoped_conductivity_over_relaxation_time_1e18_per_ohm_m_s": {"300 K": 140, "600 K": 140, "900 K": 140}, "undoped_carriers_of_each_sign_per_cm3": {"300 K": 8.7e+20, "600 K": 8.9e+20, "900 K": 9.4e+20}, "fermi_level_above_the_conduction_band_bottom_eV": {"300 K": [0.42, 0.43, 0.44, 0.56], "600 K": [0.42, 0.42, 0.43, 0.55], "900 K": [0.41, 0.41, 0.43, 0.55]}, "conductivity_mass_in_electron_masses": {"300 K": [0.34, 0.34, 0.35, 0.41], "600 K": [0.35, 0.35, 0.36, 0.42], "900 K": [0.37, 0.37, 0.37, 0.44]}, "seebeck_mass_in_electron_masses": {"300 K": [0.74, 0.74, 0.75, 0.84], "600 K": [0.75, 0.75, 0.76, 0.85], "900 K": [0.78, 0.78, 0.79, 0.87]}, "highest_power_factor_over_relaxation_time_1e10_W_per_m_K2_s": {"300 K": 0.83, "600 K": 3.2, "900 K": 6.6}, "doping_at_that_power_factor_per_cm3": {"300 K": 1e+21, "600 K": 1e+21, "900 K": 1e+21}, "seebeck_coefficient_at_that_power_factor_microvolt_per_K": {"300 K": -7, "600 K": -14, "900 K": -20}, "overlap_of_these_bands_eV": 1.11}, "structure": {"cell": {"a": 5.983}, "sites": [["Sc", "4a", 0, 0, 0], ["Bi", "4b", 0.5, 0.5, 0.5]], "relaxed_in": "r²SCAN+rVV10", "starting_structure": "a calculated one from the Materials Project"}, "ground_state": {"method": "r²SCAN+rVV10", "program": "dft", "energy_above_hull_meV_per_atom": 6, "magnetic_order": "none"}, "notes_on_the_results": {"notes": ["The undoped crystal's own electrons and holes change the coefficient by 10 μV/K or more up to 10²¹ per cm³ at 300 K, up to 10²¹ at 600 K and up to 10²¹ at 900 K, and the second set's often at heavier doping and lower temperature too. Those values hang on the overlap, and on giving electrons and holes the same relaxation time. r²SCAN can close a real gap. HSE06 gives these bands no gap.", "The bands have an overlap of 1.11 eV, against an overlap of 1.13 eV without spin–orbit coupling. A narrow gap or an overlap can change much with the method, and these results with it.", "Within 0.3 eV of their bottom, the conduction bands have minima at X (3 valleys). Valleys with a barrier of under 15 meV between them count as one.", "BoltzTraP2 interpolated the bands from 625 k-points that symmetry leaves distinct, and misses further points in and around the overlap by about 1 meV.", "If the real crystal has a gap, even HSE06 may leave it too narrow or closed, since the structure was relaxed without one, which can move the bonds that set it.", "The undoped values hang on the overlap, and the coefficient above all on the assumption that electrons and holes have the same relaxation time. At 300, 600 and 900 K the two sets disagree even in its sign, so the bands alone don't settle it.", "The highest power factor is sought among the dopings of 10¹⁷ to 10²¹ per cm³ that give the coefficient the carriers' own sign, and leave the Fermi level within 0.5 eV of the overlap. At 300, 600 and 900 K it is still rising at one of those limits. At 300, 600 and 900 K its coefficient is under 100 μV/K in size, so the carriers' own conduction of heat would leave a poor thermoelectric.", "The remaining notes are on the crystal's structure and ground state.", "The crystal lies 6 meV per atom above another structure of this formula, one from our own calculations in space group P6_3/mmc.", "Spin–orbit coupling takes the ground state's density of states at the Fermi level from 0.16 to 0.19 per eV per atom."]}, "run_times": {"this_property": ["r²SCAN single point, 2 runs (2 atoms): 4 s (6×6×6 k-mesh) and 6 s (16×16×16 k-mesh) on 4 vCPUs (AMD EPYC).", "r²SCAN single point with band energies (2 atoms, 9×9×9 k-mesh, bands at 145 k-points): 5 s on 4 vCPUs (AMD EPYC).", "r²SCAN+SOC single point with band energies, 4 runs (2 atoms, 1,024 k-points): from 7 s (bands at 35 k-points) to 18 s (bands at 245 k-points) on 4 vCPUs (AMD EPYC), summing to 54 s.", "BoltzTraP2, band interpolation and Boltzmann transport (2 atoms, 8 bands, 625 irreducible k-points): 41 s on 4 vCPUs (AMD EPYC).", "BoltzTraP2, band interpolation and search for valleys (2 atoms, 8 bands, 625 irreducible k-points): 45 s on 4 vCPUs (AMD EPYC).", "Together these used 10 vCPU-minutes."]}}